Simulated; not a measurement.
{"material": "Co(0001) on ZrN(001) (rock salt structure)", "family": "metal films on conducting carbides and nitrides", "design": {"metal": "Co(0001)", "substrate": "ZrN(001)"}, "interface": "Co(0001) on ZrN(001) (rock salt structure)", "metal_structure": "hcp", "model": "A clean film on a clean face, at 0 K. It is strained to a common cell with at least six of its atoms to a layer, and never to a smaller one or a multiple of that, even where the two lattices match, so it usually meets the face at many different sites. The work of adhesion is the work to part them, or twice the metal's surface energy if that is less. The contact angle follows from it by the Young–Dupré equation.", "method": "r²SCAN+rVV10 with PAW at 450 eV, in the DFT code. The learned potential PET-MAD searched for the face's reconstruction and the film's placing, and DFT relaxed the lowest that it found, with the ceramic's lower half held and the film's outer layers rigid. There is no dipole correction. Each material's crystal and surface energy, and an insulator's band edges, were calculated once beforehand, and aren't among this design's timed runs.", "check_against_measurements": {"summary": "The work of adhesion was compared with published wetting, mostly read at second hand (Samsonov 1980, Xiao 1996, Nicholas 1998, Frage 2002, and others). Nearly all is of liquid drops, whose works were divided by 0.78, the median ratio of the liquids' measured tensions to the calculated surface energies. Only six pairs on these crystals were scored, too few for a verdict. Changes between Ag, Cu, Co and Ni on TiN were 0.89 J/m² off, against 1.68 for predicting none. The one change of substrate was 2.7 J/m² off, against a single doubtful angle for Co on ZrN, so the least change is supported only for a change of metal. On TiN and TiC, Ag, Cu, Co and Sn came out 0.5 to 1.2 J/m² too high. Pairs that reacted in the laboratory or were disputed were left out, though some are allowed here, such as Co on TiC. The angle was not scored, and the height is unchecked. Those six are all on the rock salt structure. Two that were found later, Cu on Mo₂C and Ag on Ti₂SnC, were missed by 0.1 and 0.2 J/m². The second was calculated to wet fully, so its value is just twice silver's surface energy. The other structures are unchecked, as are films of Sb, Bi and compounds.", "properties": {"work of adhesion": {"bar": "missed, with an error in a change of 1.30 J/m² where at most 0.45 was allowed, on 4 independent changes where 8 were needed", "least_change_taken_as_resolved": "1.5 J/m²"}}}, "warnings": ["The pair was screened for reactions by a potential with no spin, which can miss this metal's."], "work_of_adhesion_J_per_m2": 2.95, "work_to_part_J_per_m2": 2.95, "work_to_part_before_sides_relax_J_per_m2": 4.36, "work_to_part_by_PET_MAD_J_per_m2": 2.88, "given_back_as_sides_relax_J_per_m2": {"film": 0.57, "ceramic": 0.84}, "contact_angle_degrees": 81, "metal_surface_energy_J_per_m2": 2.55, "ceramic_surface_energy_mean_of_both_faces_J_per_m2": 1.92, "first_layer_above_highest_ceramic_atom_angstrom": 2.24, "first_layer_to_nearest_ceramic_atom": {"Co–Zr": {"least_angstrom": 2.57, "mean_angstrom": 2.72, "film_atoms": 12, "film_atoms_near_the_least": 12, "near_means_within_angstrom": 0.35}, "Co–N": {"least_angstrom": 2.09, "mean_angstrom": 2.92, "film_atoms": 12, "film_atoms_near_the_least": 3, "near_means_within_angstrom": 0.35}}, "in_the_top_angstrom_of_a_cell_of_the_bare_face": "1 N and 1 Zr", "area_angstrom2": 62.9, "film_principal_strains": [0.0326, -0.0357], "angle_as_laid_between_film_shortest_in_plane_bond_and_face_shortest_repeat_degrees": 0.0, "k_mesh": [4, 3, 1], "structure_relaxed_by_PET_MAD": {"cell_angstrom": [[3.237, 6.473, 0.0], [-6.473, 6.473, 0.0], [0.0, 0.0, 26.219]], "elements": ["Zr", "Zr", "Zr", "Zr", "Zr", "Zr", "N", "N", "N", "N", "N", "N", "Zr", "Zr", "Zr", "Zr", "Zr", "Zr", "N", "N", "N", "N", "N", "N", "Zr", "Zr", "Zr", "Zr", "Zr", "Zr", "N", "N", "N", "N", "N", "N", "Zr", "Zr", "Zr", "Zr", "Zr", "Zr", "N", "N", "N", "N", "N", "N", "Co", "Co", "Co", "Co", "Co", "Co", "Co", "Co", "Co", "Co", "Co", "Co", "Co", "Co", "Co", "Co", "Co", "Co", "Co", "Co", "Co", "Co", "Co", "Co", "Co", "Co", "Co", "Co", "Co", "Co", "Co", "Co", "Co", "Co", "Co", "Co", "Co", "Co", "Co", "Co", "Co", "Co", "Co", "Co", "Co", "Co", "Co", "Co"], "positions_angstrom": [[-1.618, 4.854, 5.649], [-1.618, 8.091, 5.649], [-1.618, 11.328, 5.649], [-4.855, 8.091, 5.649], [1.618, 4.854, 5.649], [1.618, 8.091, 5.649], [-3.236, 6.472, 5.5], [-3.236, 9.709, 5.5], [-3.236, 12.946, 5.5], [0.0, 3.236, 5.5], [0.0, 6.472, 5.5], [0.0, 9.709, 5.5], [-3.236, 3.236, 7.828], [-3.236, 6.473, 7.828], [-3.236, 9.71, 7.828], [0.0, 0.0, 7.828], [0.0, 3.236, 7.828], [0.0, 6.473, 7.828], [-1.618, 4.855, 7.828], [-1.618, 8.091, 7.828], [-4.855, 4.855, 7.828], [-4.855, 8.091, 7.828], [1.618, 4.855, 7.828], [-1.618, 1.618, 7.828], [-1.615, 4.848, 10.134], [-1.624, 8.11, 10.101], [-4.848, 4.841, 10.103], [-4.858, 8.1, 10.136], [1.608, 4.839, 10.134], [-1.606, 1.637, 10.135], [-3.233, 6.475, 10.196], [-3.254, 9.711, 10.198], [-0.002, -0.007, 10.195], [0.003, 3.238, 10.217], [0.008, 6.482, 10.193], [-3.212, 3.241, 10.194], [-0.063, 9.735, 12.68], [-3.228, 6.48, 12.575], [-3.17, 9.692, 12.683], [3.244, 6.4, 12.529], [0.008, 3.237, 12.685], [-0.01, 6.545, 12.526], [-1.596, 4.89, 12.399], [-1.62, 8.124, 12.229], [-4.842, 4.828, 12.242], [-4.87, 8.055, 12.404], [1.575, 4.86, 12.392], [-1.575, 1.614, 12.388], [-1.646, 9.689, 14.979], [-0.349, 7.597, 14.916], [1.235, 5.247, 14.45], [-4.049, 9.688, 15.028], [-2.723, 7.576, 14.921], [-1.376, 5.325, 14.439], [-0.043, 3.253, 15.08], [-5.12, 7.631, 14.437], [-3.788, 5.369, 14.894], [-2.491, 3.26, 15.036], [1.974, 7.742, 14.414], [-2.901, 11.809, 14.907], [-2.857, 10.44, 16.862], [-1.483, 8.265, 16.844], [-0.126, 6.044, 16.651], [1.188, 4.011, 16.83], [-3.924, 8.228, 16.8], [-2.537, 6.084, 16.732], [-1.255, 4.009, 16.842], [0.163, 1.692, 16.72], [-5.001, 6.153, 16.758], [-0.433, 10.448, 16.863], [0.994, 8.192, 16.751], [2.256, 6.124, 16.663], [-1.611, 9.692, 18.716], [-0.263, 7.534, 18.716], [1.086, 5.377, 18.716], [-4.039, 9.692, 18.716], [-2.69, 7.534, 18.716], [-1.342, 5.377, 18.716], [0.007, 3.219, 18.716], [-5.118, 7.534, 18.716], [-3.769, 5.377, 18.716], [-2.42, 3.219, 18.716], [2.165, 7.534, 18.716], [-2.96, 11.85, 18.716], [-2.87, 10.411, 20.719], [-1.521, 8.254, 20.719], [-0.173, 6.096, 20.719], [1.176, 3.938, 20.719], [-3.949, 8.254, 20.719], [-2.6, 6.096, 20.719], [-1.252, 3.938, 20.719], [0.097, 1.781, 20.719], [-5.028, 6.096, 20.719], [-0.443, 10.411, 20.719], [0.906, 8.254, 20.719], [2.254, 6.096, 20.719]]}, "structure_relaxed_by_DFT": {"cell_angstrom": [[3.237, 6.473, 0.0], [-6.473, 6.473, 0.0], [0.0, 0.0, 26.219]], "elements": ["Zr", "Zr", "Zr", "Zr", "Zr", "Zr", "N", "N", "N", "N", "N", "N", "Zr", "Zr", "Zr", "Zr", "Zr", "Zr", "N", "N", "N", "N", "N", "N", "Zr", "Zr", "Zr", "Zr", "Zr", "Zr", "N", "N", "N", "N", "N", "N", "Zr", "Zr", "Zr", "Zr", "Zr", "Zr", "N", "N", "N", "N", "N", "N", "Co", "Co", "Co", "Co", "Co", "Co", "Co", "Co", "Co", "Co", "Co", "Co", "Co", "Co", "Co", "Co", "Co", "Co", "Co", "Co", "Co", "Co", "Co", "Co", "Co", "Co", "Co", "Co", "Co", "Co", "Co", "Co", "Co", "Co", "Co", "Co", "Co", "Co", "Co", "Co", "Co", "Co", "Co", "Co", "Co", "Co", "Co", "Co"], "positions_angstrom": [[-1.618, 4.854, 5.649], [-1.618, 8.091, 5.649], [-1.618, 11.328, 5.649], [-4.855, 8.091, 5.649], [1.618, 4.854, 5.649], [1.618, 8.091, 5.649], [-3.236, 6.472, 5.5], [-3.236, 9.709, 5.5], [-3.236, 12.946, 5.5], [0.0, 3.236, 5.5], [0.0, 6.472, 5.5], [0.0, 9.709, 5.5], [-3.236, 3.236, 7.828], [-3.236, 6.473, 7.828], [-3.236, 9.71, 7.828], [0.0, 0.0, 7.828], [0.0, 3.236, 7.828], [0.0, 6.473, 7.828], [-1.618, 4.855, 7.828], [-1.618, 8.091, 7.828], [-4.855, 4.855, 7.828], [-4.855, 8.091, 7.828], [1.618, 4.855, 7.828], [-1.618, 1.618, 7.828], [-1.624, 4.853, 10.13], [-1.619, 8.107, 10.102], [-4.855, 4.836, 10.104], [-4.86, 8.095, 10.124], [1.614, 4.834, 10.098], [-1.622, 1.624, 10.131], [-3.242, 6.476, 10.194], [-3.244, 9.702, 10.194], [-0.002, -0.008, 10.179], [-0.012, 3.231, 10.203], [-0.003, 6.473, 10.185], [-3.228, 3.239, 10.196], [-0.037, 9.719, 12.636], [-3.237, 6.506, 12.52], [-3.233, 9.698, 12.668], [3.214, 6.407, 12.497], [0.024, 3.241, 12.596], [0.003, 6.487, 12.511], [-1.63, 4.881, 12.347], [-1.6, 8.117, 12.244], [-4.836, 4.84, 12.28], [-4.897, 8.075, 12.348], [1.592, 4.828, 12.244], [-1.613, 1.602, 12.335], [-2.017, 9.737, 15.125], [-0.672, 7.546, 15.017], [0.8, 5.472, 15.023], [-4.375, 9.881, 15.116], [-3.037, 7.577, 15.054], [-1.61, 5.277, 14.394], [-0.382, 3.308, 15.158], [-5.277, 7.768, 14.436], [-4.107, 5.375, 14.93], [-2.832, 3.246, 15.166], [1.745, 7.74, 14.402], [-3.24, 12.083, 15.078], [-2.814, 10.81, 17.077], [-1.378, 8.57, 17.071], [-0.11, 6.402, 16.994], [1.21, 4.292, 17.09], [-3.796, 8.603, 17.054], [-2.494, 6.366, 16.931], [-1.236, 4.31, 17.031], [0.268, 2.048, 16.965], [-4.948, 6.487, 16.87], [-0.424, 10.784, 17.061], [1.08, 8.533, 17.008], [2.266, 6.48, 16.963], [-1.781, 9.878, 19.061], [-0.432, 7.721, 19.061], [0.916, 5.563, 19.061], [-4.208, 9.878, 19.061], [-2.86, 7.721, 19.061], [-1.511, 5.563, 19.061], [-0.162, 3.406, 19.061], [-5.287, 7.721, 19.061], [-3.938, 5.563, 19.061], [-2.59, 3.406, 19.061], [1.995, 7.721, 19.061], [-3.129, 12.036, 19.061], [-3.04, 10.598, 21.065], [-1.691, 8.44, 21.065], [-0.342, 6.282, 21.065], [1.006, 4.125, 21.065], [-4.118, 8.44, 21.065], [-2.77, 6.282, 21.065], [-1.421, 4.125, 21.065], [-0.073, 1.967, 21.065], [-5.197, 6.282, 21.065], [-0.612, 10.598, 21.065], [0.736, 8.44, 21.065], [2.085, 6.282, 21.065]]}, "notes_on_the_results": {"warnings": ["The ceramic's top, from which the height is taken, is at its highest Zr, and 0.23 Å above the bare face's. Of the atoms in its outer 1 Å, 6 of 6 Zr have risen by 0.20 to 0.37 Å and 4 of 6 N have sunk by 0.11 to 0.20 Å. The rest have kept their heights within 0.1 Å."]}, "run_times": ["search of a film's placings with PET-MAD (96 atoms): 96 s on 16 vCPUs (AMD EPYC).", "r²SCAN+rVV10 relaxation of a slab, 6 runs (48 to 96 atoms): 36 to 1,974 s each on 16 vCPUs (AMD EPYC, Intel Xeon)."]}